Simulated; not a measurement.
{"formula": "CsAu", "space_group": "Pm-3m", "property": "lattice thermal conductivity", "of": {"temperature_K": 600}, "method": {"name": "the phonons' Boltzmann equation with three-phonon, four-phonon and isotope scattering, and wave-like tunnelling between branches, on forces from r²SCAN", "program": "The DFT code, phono3py 4.13 and FourPhonon 1.3, with our own scripts for the force constants", "known_error": "In our tests near 300 K, some in PBEsol, crystals that were too anharmonic for this method or had imaginary modes came out at 0.3 to 4 times the measured value."}, "notes": ["Wavevectors q are in the reciprocal axes of the conventional cell.", "The values leave out spin–orbit coupling.", "The remaining notes are on the crystal's structure and ground state.", "A real form can lie above another if it is made at high pressure or temperature. DFT can also misrank two forms, as r²SCAN puts rutile above anatase, and hcp Co above bcc.", "In an intermetallic compound, boride, carbide or silicide of a transition metal, the gap in r²SCAN can be too wide as well as too narrow."], "caution": "Some of these results are doubtful; see the notes after them.", "values": {"conductivity_W_per_m_K": null}, "structure": {"cell": {"a": 4.274}, "sites": [["Cs", "1a", 0, 0, 0], ["Au", "1b", 0.5, 0.5, 0.5]], "relaxed_in": "r²SCAN", "starting_structure": "a measured one from the Crystallography Open Database"}, "ground_state": {"method": "r²SCAN", "program": "dft", "energy_above_hull_meV_per_atom": 6, "magnetic_order": "none"}, "notes_on_the_results": {"notes": ["The conductivity isn't settled, since in displacements as large as thermal motion's at 600 K the cubic forces are 48.2% of the harmonic ones, and we trust force constants of the lattice at rest only up to 30%. The fitted force constants give no imaginary phonon.", "Its phonons' widths are on average 17.1% of their frequencies, counting none as over 100%, where we trust this perturbation theory only up to 8%. Without four-phonon scattering, whose calculated rates are unsure once they are so high, the mean width would be 9.8%. The solution itself came to 0.22 W/(m K), as a mean over directions. That and the figures below may be far off, and count as no values. In our tests, crystals that were too anharmonic mostly came out at 0.4 to 0.9 times their measured conductivities, but CuI at 4 times. The force constants were fitted to the forces in 72 randomly displaced supercells, with Born charges found by perturbation theory with r²SCAN.", "The heat capacity is 1.06 MJ/(m³ K). In displacements as large as classical thermal motion's, the cubic forces are 48% of the harmonic ones. The strongest bonds set that figure, which says little of a loosely held atom. Over all the modes, most of which carry little heat, the phonons' widths are on average 17.1% of their frequencies, and would be 9.8% without four-phonon scattering. Four-phonon collisions make 33% of the scattering of those that carry the heat.", "Half of the heat is carried by phonons below 25 cm⁻¹, and nine tenths below 52, in a spectrum that reaches 74. Half is carried by free paths of over 1.3 nm, in modes that hold 7.2% of the heat capacity. Half is carried by phonons that are faster than 0.87 km/s, and half by those that live longer than 1.5 ps. These medians follow whichever modes still carry the heat, so more scattering can raise them.", "By frequency, in steps of 10 cm⁻¹ from zero, the shares of the heat are 14, 19, 31, 18, 5 and 9%, with 3% above 60. By branch, counted from the lowest at each wavevector, they are 32, 25, 26, 9, 6 and 2%.", "These are the 8 modes with the largest shares of the heat on this mesh of 9,261 wavevectors, each with its number of equivalent wavevectors, its frequency, speed and lifetime, and their joint share: branch 3 at q = (1/21, 0, 0), ×6, 7 cm⁻¹, 1.7 km/s, 37 ps, 4.1%; branch 3 at q = (1/21, 1/21, 0), ×12, 10 cm⁻¹, 1.9 km/s, 9.0 ps, 1.9%; branch 3 at q = (2/21, 1/21, 0), ×24, 15 cm⁻¹, 1.8 km/s, 5.3 ps, 1.6%; branch 1 at q = (1/21, 1/21, 0), ×12, 5 cm⁻¹, 0.89 km/s, 26 ps, 1.3%; branch 3 at q = (2/21, 1/21, 1/21), ×24, 17 cm⁻¹, 1.8 km/s, 3.8 ps, 1.1%; branch 3 at q = (2/21, 0, 0), ×6, 13 cm⁻¹, 1.6 km/s, 16 ps, 1.1%; branch 1 at q = (1/21, 0, 0), ×6, 4 cm⁻¹, 1.2 km/s, 21 ps, 1.0%; branch 2 at q = (1/21, 0, 0), ×6, 4 cm⁻¹, 1.2 km/s, 21 ps, 1.0%. The modes nearest Γ also stand for the longer waves that the mesh misses, so their shares, and those of the lowest frequencies, depend on the mesh. The four-phonon rates are sampled at random, so the lifetime and share of a mode that is scattered mostly that way can be far off.", "It would be 51% higher without four-phonon scattering, the same with one isotope of each element, and the same by relaxation times. Tunnelling between modes gives 19% of it, or 0.04 W/(m K), which is left out of the shares of the heat above. Our own correction for the longest sound waves, which phono3py's mesh samples poorly, gives 4% of the conductivity. In grains of 100 nm, whose walls scatter every phonon, it is 0.21 W/(m K), or 95% as much. That includes 0.04 W/(m K) of tunnelling, which was calculated again with the walls' scattering added to the modes' widths. Of the heat in those grains, tunnelling aside, half is carried below 26 cm⁻¹ and nine tenths below 52, and the lowest three branches carry 82%. Tunnelling isn't calculated again for the mean values without four-phonon scattering and with one isotope of each element, but is held at 0.04 W/(m K).", "By the fitted force constants, the lowest optical mode at Γ is 57 cm⁻¹, with 60% of its kinetic energy on Cs and 40% on Au; and the lowest mode of the waves that double the cell, at M, is 21 cm⁻¹, with 82% of its kinetic energy on Au and 18% on Cs. Under 40 cm⁻¹ the fit can be off by tens of cm⁻¹, and can hide a weak instability. A mode can be low because its atoms are heavy, so these shares needn't show which atom is held most loosely.", "At 600 K its phonons are strongly damped. Heat then also shifts their frequencies, which is left out, and can change the value by a third or more.", "A separate calculation of its harmonic spectrum, by frozen waves, found no imaginary mode at its own wavevectors.", "The remaining notes are on the crystal's structure and ground state.", "The crystal lies 6 meV per atom above another structure of this formula, one from Alexandria in space group Cmcm."]}, "run_times": {"this_property": ["Drawing of randomly displaced supercells: 1 s on 4 vCPUs (AMD EPYC).", "r²SCAN single point, 16 runs: from 9 s (28 atoms, 9 k-points) to 20 s (30 atoms, 18 k-points) on 16 vCPUs (AMD EPYC), summing to 3.5 min.", "r²SCAN single point, 60 runs: from 13 s (18 atoms, 2×2×2 k-mesh) to 37 s (32 atoms, 6 k-points) on 4 vCPUs (AMD EPYC), summing to 24 min.", "r²SCAN DFPT permittivity and Born charges with their ground state (2 atoms, 256 k-points, further k-points of its own for the field's response): 23 s on 4 vCPUs (AMD EPYC).", "phono3py and FourPhonon, phonon Boltzmann transport with three-phonon scattering and randomly sampled four-phonon processes, after a fit of force constants to given forces (2 atoms, 9,261 three-phonon q-points): 3.2 min on 16 vCPUs (AMD EPYC).", "Together these used 3.4 vCPU-hours."]}}